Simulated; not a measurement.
{"formula": "TlHgCl3", "space_group": "Pnma", "property": "the gap in a hybrid whose share of exact exchange follows the crystal's screening", "method": {"name": "a dielectric-dependent hybrid, starting from the crystal as relaxed in r²SCAN+rVV10", "program": "dft", "run_in": "DD-r²SCANH with spin–orbit coupling", "in_general": "DD-r²SCANH is r²SCAN with a share 1/ε∞ of exact exchange at every range. Elements beyond Ni bring spin–orbit coupling, except beside some lanthanides. Zero-point motion, narrowing wide gaps by up to 1 eV, is omitted. Allowing for both, over 39 solids (Riemelmoser et al., 2026, Nat. Commun. 17, 8323) its mean error was 0.1 eV for gaps under 4.5 eV and 0.4 above. HSE06 rivals it only below 2 eV. The DFT code gives the permittivity and the levels, and our own scripts find the band edges among them.", "caveats": ["This hybrid has no fitted number, but its authors chose r²SCAN as its base by agreement with measured band gaps, and this crystal may have been among those compared."]}, "structure": {"cell": {"a": 8.911, "b": 4.275, "c": 14.072}, "sites": [["Tl", "4c", 0.0601, 0.25, 0.1704], ["Hg", "4c", 0.3268, 0.25, 0.95], ["Cl", "4c", 0.2201, 0.25, 0.7909], ["Cl", "4c", 0.3441, 0.25, 0.5134], ["Cl", "4c", 0.4594, 0.25, 0.1044]], "relaxed_in": "r²SCAN+rVV10", "starting_structure": "a calculated one from the Materials Project"}, "values": {"band_gap_by_DD-r²SCANH_in_eV": 4.27, "excess_of_the_least_direct_gap_over_the_band_gap_by_DD-r²SCANH_in_eV": 0, "electronic_permittivity_by_r²SCAN": 4.26}, "notes_on_the_results": {"notes": ["The DFT code calculated the crystal as relaxed in r²SCAN+rVV10, with no atom moved, in the dielectric-dependent hybrid DD-r²SCANH, which here is r²SCAN with 23.5% exact exchange at every range.", "That share is the inverse of the electronic permittivity, which by perturbation theory in r²SCAN is 4.26, the mean of the principal values 4.07, 4.20 and 4.50.", "Band gap in DD-r²SCANH, with spin–orbit coupling: 4.27 eV, direct, at the zone-boundary point k = (0, 0, 0.5). Without the coupling the band gap is 4.30 eV. The change that the coupling makes was found on a coarser k-mesh. Here k is in the reciprocal axes of the conventional cell."]}, "run_times": {"this_calculation": ["r²SCAN DFPT permittivity and Born charges with their ground state (20 atoms, 36 k-points, further k-points of its own for the field's response): 20 s on 16 vCPUs (AMD EPYC).", "r²SCAN-based global hybrid single point with band energies (20 atoms, 24 k-points, bands at 7 k-points): 2.2 min on 32 vCPUs (AMD EPYC).", "r²SCAN-based global hybrid single point with band energies (20 atoms, 8 k-points, bands at 7 k-points): 1.9 min on 16 vCPUs (AMD EPYC).", "r²SCAN+SOC single point with band energies (20 atoms, 12 k-points, with a search for the band edges over many further k-points): 29 s on 16 vCPUs (Intel Xeon).", "r²SCAN-based global hybrid+SOC single point with band energies (20 atoms, 8 k-points, bands at 2 k-points): 6.2 min on 32 vCPUs (Intel Xeon).", "Together these used 5.2 vCPU-hours."]}}